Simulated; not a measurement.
{"formula": "BaYZn3CoO7", "space_group": "Cmc2_1", "property": "piezoelectric response", "method": {"name": "r²SCAN+U (U = 2.3 eV on Co), from the Berry phases and stresses of strained cells, the Born charges and the vibrations at Γ, at 0 K", "program": "dft", "known_error": "In our tests of r²SCAN on three crystals like wurtzite, d₃₃ was 2 to 20% from the measured one, and a soft crystal's coefficients, or those whose electrons' and atoms' parts largely cancel, can be much further off; none of those tests was on a magnet."}, "notes": ["The remaining notes are on the crystal's structure and ground state.", "In our tests on oxides, the gap in r²SCAN with a U missed measured ones by 0.5 eV on average, and was about as often too wide as too narrow.", "r²SCAN+U can choose the wrong magnetic order, or give one to a crystal that really has none.", "With a U, an order of the d orbitals can distort a crystal far more than it really does."], "values": {"largest_longitudinal_e_C_per_m2": null, "largest_longitudinal_d_pC_per_N": null, "largest_shear_d_pC_per_N": null, "size_of_hydrostatic_d_pC_per_N": null, "largest_longitudinal_g_mV_m_per_N": null, "largest_thickness_coupling_k2_percent": null, "largest_shear_thickness_coupling_k2_percent": null, "largest_clamped_film_e31f_C_per_m2": null, "largest_harvesting_figure_GPa": null, "e_C_per_m2": null, "d_pC_per_N": null}, "structure": {"cell": {"a": 6.314, "b": 11.074, "c": 10.251}, "sites": [["Ba", "4a", 0, 0.1833, 0], ["Y", "4a", 0, 0.1688, 0.3518], ["Zn", "4a", 0, 0.3297, 0.6714], ["Zn", "8b", 0.2416, 0.0819, 0.6696], ["Co", "4a", 0, 0.4991, 0.9223], ["O", "4a", 0, 0.0155, 0.2118], ["O", "4a", 0, 0.3429, 0.477], ["O", "4a", 0, 0.4997, 0.7357], ["O", "8b", 0.2305, 0.4073, 0.9769], ["O", "8b", 0.2455, 0.252, 0.224]], "relaxed_in": "r²SCAN+U (U = 2.3 eV on Co)", "starting_structure": "a calculated one from the Materials Project"}, "ground_state": {"method": "r²SCAN+U", "program": "dft", "energy_above_hull_meV_per_atom": 14, "magnetic_order": "antiferromagnetic"}, "notes_on_the_results": {"notes": ["No reliable coefficients were found. A vibration at Γ is imaginary, at 46i cm⁻¹, so in r²SCAN+U the crystal would distort, unless zero-point motion or heat holds it. The response to a strain is given only at a minimum. That vibration's kinetic energy is 74% O and 15% Ba. Moving the atoms along the vibration at 46i cm⁻¹ would lower the space group to Cc.", "The remaining notes are on the crystal's structure and ground state.", "The crystal's relaxation began in space group P6_3mc with 26 atoms in the primitive cell, and didn't keep that symmetry."]}, "run_times": {"this_property": ["r²SCAN+U finite-difference Γ-point phonons with their ground state (52 atoms, 24 k-points, spin-polarised): 41 min on 16 vCPUs (Intel Xeon).", "r²SCAN+U single point with Berry-phase polarisation, 47 runs (52 atoms, 45 k-points, spin-polarised): 45 s to 5.1 min each on 16 vCPUs, summing to 1.8 h.", "HSE06 single point (52 atoms, 12 k-points, spin-polarised): 41 min on 16 vCPUs (Intel Xeon).", "HSE06 DFPT permittivity and Born charges with their ground state (52 atoms, 12 k-points, spin-polarised): 4.7 h on 32 vCPUs (Intel Xeon).", "Together these used 199 vCPU-hours."]}}